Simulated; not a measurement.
{"material": "amorphous SiO₂/largely crystalline HfO₂ with an oxide layer of 50% Gd and 50% Yb", "family": "dipole layers between amorphous silica and largely crystalline hafnia", "design": {"dopant": "Gd", "codopant": "Yb", "share": 50}, "added_cations_1e14_per_cm2": {"Gd": 3.63, "Yb": 3.63}, "method": "Learned potentials made this structure. NEP89 quenched the two films, and PET-MAD relaxed them, and then, with every mass set to 25 u, melted the middle of the stack at 5000 K, held it at 3200 K for 4.5 ps, cooled it to 1400 K in 9 ps and then to 100 K, and relaxed it. r²SCAN in VASP at 420 eV (PAW, Γ point, dipole correction) then relaxed it for up to 12 steps, towards 0.12 eV/Å. Atoms tagged 0 stayed where the potentials put them, and those tagged 2 moved as one body. A threshold shift is the vacuum step of a blank, which is the same stack with a layer of HfO₂, less this stack's. The learned potential is poor for open 4f shells, so it melted Y in place of Gd, and only the DFT relaxation tells the two apart. There Gd is trivalent, with its 4f electrons held in the core, so their levels are left out of the gap. The learned potential is poor for open 4f shells, so it melted Lu in place of Yb, and only the DFT relaxation tells the two apart. There Yb is trivalent, with its 4f electrons held in the core, so their levels are left out of the gap. Our DFT code has no PAW file of Eu, Gd or Yb with 4f in the core, so VASP calculated these cells. The undoped ones are our DFT code's.", "check_against_measurements": "This method missed its check: for six elements, differences between mean shifts were 0.32 V off, where 0.25 was allowed and predicting no change gives 0.44. That supports a large change's direction, and not its size. The other quantities are unchecked. Measured with Gd alone, in other stacks: about −0.35 V from a cap of unknown dose, though +0.11 V without the gate's silicon overlayer (Caraveo-Frescas et al., Applied Physics Letters, 2012). No measured shift was compared for Yb.", "limits": "There is no silicon channel, gate metal or fixed charge, and the layer was put at the interface by hand. The potentials have no explicit long-range electrostatics. PET-MAD's energies favour large dipoles more than r²SCAN's do, so it probably exaggerates differences between layers. The slab's free faces can set its gap. The melt's height is fixed by an assumed volume for each oxide, which the added thickness mostly repeats.", "note": "This is one small glass. Its step scatters from glass to glass by 0.6 to 1.2 V, depending on the layer, so only the mean of many is a prediction. A state's shares are of its weight inside VASP's PAW spheres, and another division would give other shares.", "zero_of_the_shifts": "The blank only adds HfO₂ to HfO₂, which should shift nothing, yet its vacuum step lies 0.26 ± 0.05 V from that of the stack with no layer, for an unknown cause. So the zero of these shifts is unsure by about that much, and those from the blank were mostly more negative than the measured ones.", "threshold_shift_of_all_cells_V": {"mean": -0.424, "standard_error": 0.083, "cells": 128, "mean_from_the_stack_with_no_layer": -0.159}, "r2SCAN": {"vacuum_step_hafnia_less_silica_eV": -1.518, "slab_gap_eV": 4.095, "highest_filled_state_shares": {"O": 0.85, "Si": 0.01, "Hf": 0.01, "Gd": 0.11, "Yb": 0.03}, "lowest_empty_state_shares": {"O": 0.15, "Si": 0.0, "Hf": 0.82, "Gd": 0.01, "Yb": 0.01}, "threshold_shift_V": 0.552, "largest_force_left_eV_per_angstrom": 0.176, "dopants": {"Gd": {"effective_coordination_number": 4.97, "oxygen_bond_angstrom": 2.286, "share_of_its_oxygens_on_Si": 0.44, "share_of_its_oxygens_on_Hf": 0.44}, "Yb": {"effective_coordination_number": 5.81, "oxygen_bond_angstrom": 2.222, "share_of_its_oxygens_on_Si": 0.18, "share_of_its_oxygens_on_Hf": 0.73}}, "Si_O_Si_bridges": 43, "oxygens_on_one_Si": 10, "O_O_bonds": 0}, "HSE06_on_that_structure": {"slab_gap_eV": 5.201}, "structure_from_the_learned_potentials": {"cell_angstrom": [10.5, 10.5, 29.0], "elements": "O Si Si Si O O O Si O O O O O O O Si O O Si Si O O Si O O Si O O Si O Si O Si O Si O O O Si O O O O O Si Si O O O Si O O O O Si O O Si O O O O O Si O Si O Si Si Si O O O O Hf O O O Hf Hf O Hf O Hf Hf O O Hf O O O O Hf O O O O Hf Hf O O O Hf O O Hf O O O O Hf O Hf Hf O O Hf Hf Hf O O O O O O O O O Hf O O Hf Hf Hf Hf O O O O Hf O O O O Gd O O Yb Gd Yb Gd O O O O O Yb O O O Gd O O Yb", "tags": "00010101100101010011101101110001011110000001000010010101011110101100010112121211111222221212111212222222112122211212121121221211112122121122211111111111111111111111", "positions_angstrom": [[7.743, 0.365, 5.456], [9.655, 6.299, 8.074], [7.18, 1.645, 6.331], [8.081, 7.172, 10.673], [1.966, 5.513, 5.658], [2.671, 3.974, 9.555], [10.245, 7.582, 7.289], [2.666, 9.291, 10.187], [2.347, 0.376, 10.664], [6.762, 8.245, 5.261], [7.498, 1.3, 7.909], [10.082, 0.273, 10.407], [8.402, 5.485, 7.424], [4.127, 8.661, 10.536], [0.429, 5.288, 7.996], [9.516, 10.322, 13.824], [3.124, 0.401, 6.682], [3.268, 7.054, 7.42], [1.607, 8.803, 12.757], [2.106, 3.712, 11.036], [9.857, 5.479, 13.327], [9.973, 4.476, 5.704], [8.249, 5.425, 13.153], [4.906, 4.963, 15.043], [5.882, 6.712, 7.248], [0.907, 5.748, 13.004], [6.559, 7.65, 10.405], [7.486, 10.274, 9.995], [1.796, 0.036, 7.552], [5.55, 1.588, 6.131], [4.544, 6.226, 8.007], [2.968, 9.42, 13.328], [3.195, 3.532, 8.098], [9.058, 6.696, 9.487], [1.335, 3.621, 15.081], [1.179, 7.52, 16.291], [1.757, 5.02, 14.204], [1.057, 1.199, 8.446], [6.973, 10.341, 8.458], [4.412, 6.795, 5.122], [4.245, 4.676, 7.624], [9.366, 8.758, 5.27], [4.045, 2.17, 8.207], [3.314, 3.252, 12.004], [7.913, 9.271, 5.85], [8.308, 4.665, 6.026], [7.144, 5.593, 5.223], [2.264, 9.379, 8.597], [9.294, 9.038, 14.836], [2.872, 6.86, 5.842], [5.365, 10.351, 8.1], [4.563, 6.285, 9.585], [7.734, 9.245, 7.499], [1.601, 8.513, 11.13], [6.051, 6.814, 5.637], [0.958, 2.533, 10.852], [7.751, 3.126, 6.0], [8.753, 10.043, 11.018], [0.654, 2.141, 18.223], [3.375, 0.524, 20.076], [1.264, 7.295, 13.294], [1.903, 3.441, 7.086], [8.914, 8.442, 11.234], [0.908, 4.65, 6.563], [1.359, 5.061, 11.613], [5.004, 7.251, 10.808], [0.64, 10.018, 6.581], [0.274, 8.526, 6.09], [4.538, 0.976, 7.249], [0.944, 1.107, 10.09], [1.712, 7.989, 5.452], [1.469, 2.377, 14.126], [5.758, 2.477, 18.206], [2.138, 5.795, 22.057], [7.129, 3.936, 18.397], [10.111, 2.3, 21.85], [3.38, 0.715, 15.642], [2.139, 9.295, 22.06], [4.498, 2.326, 19.797], [4.596, 5.823, 19.676], [2.546, 3.846, 16.19], [10.033, 5.79, 19.818], [6.116, 0.673, 16.493], [3.605, 9.294, 23.457], [6.269, 0.551, 22.355], [7.384, 2.302, 22.058], [4.856, 5.8, 21.873], [6.269, 7.549, 22.356], [7.482, 6.411, 14.18], [4.9, 0.548, 23.83], [7.21, 4.195, 16.392], [7.715, 4.051, 23.874], [9.792, 9.381, 19.744], [5.998, 4.089, 20.183], [0.678, 3.996, 20.226], [7.382, 9.301, 22.06], [9.323, 1.101, 14.742], [3.604, 2.294, 23.457], [8.861, 2.299, 23.438], [10.154, 7.55, 23.805], [7.713, 0.552, 23.873], [10.11, 5.798, 21.85], [3.604, 5.794, 23.455], [4.856, 9.3, 21.874], [3.513, 7.542, 19.95], [9.798, 2.31, 19.649], [2.456, 7.544, 23.874], [4.819, 2.351, 14.036], [2.457, 4.044, 23.873], [4.9, 7.546, 23.831], [1.025, 0.544, 22.338], [7.944, 5.881, 11.638], [7.094, 0.602, 18.286], [1.025, 4.044, 22.336], [3.481, 4.107, 19.868], [2.456, 0.544, 23.878], [9.837, 8.292, 16.509], [8.861, 5.798, 23.438], [1.979, 0.566, 18.551], [5.954, 0.587, 20.065], [10.155, 4.046, 23.806], [8.739, 4.23, 19.557], [10.152, 0.549, 23.806], [4.9, 4.048, 23.832], [0.476, 9.393, 18.064], [4.857, 2.301, 21.874], [6.021, 7.552, 20.219], [4.852, 6.368, 12.134], [4.509, 9.299, 19.805], [0.627, 5.776, 18.236], [2.139, 2.293, 22.06], [6.458, 6.046, 15.798], [1.024, 7.545, 22.336], [8.86, 9.299, 23.438], [7.189, 7.708, 18.505], [7.384, 5.8, 22.059], [0.709, 7.62, 20.221], [8.683, 0.569, 19.89], [7.715, 7.549, 23.872], [6.269, 4.05, 22.356], [10.11, 9.299, 21.85], [10.388, 3.84, 15.726], [0.726, 0.469, 20.184], [8.217, 7.032, 16.832], [3.104, 6.131, 15.72], [6.177, 5.881, 18.162], [8.335, 2.241, 18.014], [1.946, 4.01, 18.32], [4.608, 9.602, 16.26], [1.932, 7.563, 18.42], [3.047, 1.194, 13.407], [3.208, 9.428, 18.056], [8.755, 7.47, 19.7], [0.475, 9.943, 13.143], [3.343, 5.889, 17.924], [7.65, 3.944, 13.464], [8.618, 2.952, 15.216], [3.244, 2.112, 18.143], [4.992, 7.452, 15.951], [8.508, 0.056, 12.536], [5.117, 4.229, 12.988], [8.411, 9.396, 17.968], [5.84, 9.222, 18.232], [4.551, 2.368, 16.131]]}, "structure_after_r2SCAN": {"cell_angstrom": [10.5, 10.5, 29.0], "elements": "O Si Si Si O O O Si O O O O O O O Si O O Si Si O O Si O O Si O O Si O Si O Si O Si O O O Si O O O O O Si Si O O O Si O O O O Si O O Si O O O O O Si O Si O Si Si Si O O O O Hf O O O Hf Hf O Hf O Hf Hf O O Hf O O O O Hf O O O O Hf Hf O O O Hf O O Hf O O O O Hf O Hf Hf O O Hf Hf Hf O O O O O O O O O Hf O O Hf Hf Hf Hf O O O O Hf O O O O Gd O O Yb Gd Yb Gd O O O O O Yb O O O Gd O O Yb", "tags": "00010101100101010011101101110001011110000001000010010101011110101100010112121211111222221212111212222222112122211212121121221211112122121122211111111111111111111111", "positions_angstrom": [[7.743, 0.365, 5.456], [9.655, 6.299, 8.074], [7.18, 1.645, 6.331], [8.041, 7.197, 10.639], [1.966, 5.513, 5.658], [2.638, 4.022, 9.52], [10.245, 7.582, 7.289], [2.663, 9.362, 10.187], [2.35, 0.454, 10.651], [6.762, 8.245, 5.261], [7.498, 1.3, 7.909], [10.097, 0.275, 10.402], [8.402, 5.485, 7.424], [4.132, 8.758, 10.503], [0.429, 5.288, 7.996], [9.475, 10.446, 13.793], [3.124, 0.401, 6.682], [3.268, 7.054, 7.42], [1.62, 8.906, 12.814], [2.005, 3.826, 10.98], [9.741, 5.784, 13.205], [9.973, 4.476, 5.704], [8.152, 5.505, 13.096], [4.72, 5.075, 14.959], [5.882, 6.712, 7.248], [0.802, 5.885, 12.883], [6.54, 7.73, 10.346], [7.487, 10.296, 9.988], [1.796, 0.036, 7.552], [5.55, 1.588, 6.131], [4.544, 6.226, 8.007], [2.961, 9.519, 13.456], [3.195, 3.532, 8.098], [9.063, 6.712, 9.488], [1.132, 3.732, 14.962], [0.964, 7.735, 16.147], [1.579, 5.077, 14.059], [1.057, 1.199, 8.446], [6.973, 10.341, 8.458], [4.412, 6.795, 5.122], [4.245, 4.676, 7.624], [9.366, 8.758, 5.27], [4.045, 2.17, 8.207], [3.202, 3.43, 11.983], [7.913, 9.271, 5.85], [8.308, 4.665, 6.026], [7.144, 5.593, 5.223], [2.264, 9.379, 8.597], [9.129, 9.163, 14.755], [2.872, 6.86, 5.842], [5.365, 10.351, 8.1], [4.558, 6.334, 9.582], [7.734, 9.245, 7.499], [1.627, 8.622, 11.187], [6.051, 6.814, 5.637], [0.908, 2.594, 10.814], [7.751, 3.126, 6.0], [8.754, 10.062, 11.001], [0.394, 2.377, 18.076], [3.097, 0.753, 19.923], [1.346, 7.363, 13.297], [1.903, 3.441, 7.086], [8.881, 8.456, 11.24], [0.908, 4.65, 6.563], [1.218, 5.186, 11.481], [4.986, 7.35, 10.774], [0.64, 10.018, 6.581], [0.274, 8.526, 6.09], [4.538, 0.976, 7.249], [0.925, 1.153, 10.081], [1.712, 7.989, 5.452], [1.268, 2.483, 14.014], [5.508, 2.695, 18.08], [1.818, 6.049, 21.882], [6.849, 4.17, 18.274], [9.791, 2.554, 21.675], [3.165, 1.029, 15.566], [1.819, 9.549, 21.885], [4.218, 2.566, 19.644], [4.315, 6.064, 19.511], [2.333, 4.006, 16.07], [9.746, 6.04, 19.652], [5.962, 0.916, 16.328], [3.285, 9.548, 23.282], [5.949, 0.805, 22.18], [7.064, 2.556, 21.883], [4.536, 6.054, 21.698], [5.949, 7.803, 22.181], [7.288, 6.495, 14.046], [4.58, 0.802, 23.655], [6.964, 4.402, 16.293], [7.395, 4.305, 23.699], [9.516, 9.623, 19.583], [5.716, 4.333, 20.037], [0.393, 4.253, 20.057], [7.062, 9.554, 21.886], [9.278, 1.224, 14.711], [3.284, 2.548, 23.282], [8.541, 2.553, 23.263], [9.834, 7.803, 23.63], [7.393, 0.806, 23.698], [9.79, 6.052, 21.675], [3.283, 6.048, 23.28], [4.536, 9.554, 21.699], [3.251, 7.79, 19.789], [9.537, 2.556, 19.474], [2.136, 7.798, 23.699], [4.727, 2.487, 13.948], [2.137, 4.298, 23.698], [4.58, 7.8, 23.656], [0.705, 0.798, 22.163], [7.8, 5.876, 11.557], [6.836, 0.821, 18.144], [0.704, 4.298, 22.16], [3.216, 4.359, 19.709], [2.136, 0.798, 23.703], [9.627, 8.426, 16.427], [8.541, 6.052, 23.263], [1.737, 0.809, 18.39], [5.673, 0.819, 19.918], [9.835, 4.3, 23.631], [8.478, 4.465, 19.374], [9.832, 0.803, 23.631], [4.58, 4.302, 23.657], [0.209, 9.582, 17.918], [4.537, 2.555, 21.7], [5.742, 7.812, 20.052], [4.782, 6.53, 12.124], [4.238, 9.546, 19.629], [0.34, 6.043, 18.074], [1.819, 2.547, 21.885], [6.259, 6.231, 15.673], [0.704, 7.799, 22.161], [8.54, 9.552, 23.263], [6.907, 7.946, 18.352], [7.063, 6.054, 21.884], [0.423, 7.86, 20.061], [8.417, 0.832, 19.705], [7.394, 7.803, 23.697], [5.949, 4.304, 22.181], [9.79, 9.553, 21.675], [10.186, 3.976, 15.612], [0.447, 0.701, 20.013], [7.941, 7.23, 16.704], [2.886, 6.357, 15.502], [5.914, 6.097, 18.033], [8.084, 2.476, 17.813], [1.685, 4.262, 18.169], [4.395, 9.836, 16.015], [1.691, 7.8, 18.274], [2.921, 1.368, 13.311], [2.951, 9.672, 17.892], [8.476, 7.7, 19.531], [0.455, 10.02, 13.171], [3.082, 6.126, 17.77], [7.644, 4.011, 13.468], [8.408, 2.986, 15.333], [2.975, 2.363, 18.036], [4.803, 7.626, 15.779], [8.496, 0.143, 12.487], [5.099, 4.357, 12.885], [8.137, 9.611, 17.856], [5.576, 9.471, 18.064], [4.374, 2.672, 16.01]]}, "run_times": ["melt and quench of 2 cells with the learned potential PET-MAD, 64 runs (164 atoms): 2,868 to 4,470 s each on 4 vCPUs (AMD EPYC, Intel Xeon).", "r²SCAN relaxation in VASP, 128 runs (164 atoms): 917 to 5,126 s each on 16 vCPUs (AMD EPYC, Intel Xeon).", "HSE06 single point in VASP, 4 runs (164 atoms): 1,371 to 2,022 s each on 16 vCPUs (AMD EPYC, Intel Xeon)."]}